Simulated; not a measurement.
{"formula": "Tb3Au3Sb4", "space_group": "I-43d", "property": "Mössbauer parameters", "of": {"nucleus": "121Sb"}, "method": {"name": "r²SCAN", "program": "our DFT code", "known_error": "In our tests its isomer shifts missed 16 measured ones by 0.5 mm/s on average, and its quadrupole couplings missed 83 measured ones of various elements, three of them Sb's, by 10% in the median."}, "notes": ["The parameters are for atoms at rest. Velocities are for the γ ray of 37.13 keV. The coupling is eQVzz, for the ground level's tabulated quadrupole moment Q of −543 mb (Stone, IAEA, INDC(NDS)-0833, 2021).", "The isomer shift is against InSb, from the density at the nucleus by a straight line that is fitted to the measured shifts of 16 sites. In our tests that line put InSb itself at +0.47 mm/s, and not at zero. How well it ranks similar crystals hasn't been tested. Any hyperfine field from the 4f moments of Tb is left out.", "Spin–orbit coupling is left out, which can move the gradients at and beside Au and Sb. In our tests it moved some heavy elements' by next to nothing, and Bi's in Bi₂Se₃ by over half.", "The remaining notes are on the crystal's structure and ground state.", "Tb is calculated as trivalent, with its 4f electrons held in the core, so their moment and levels are left out. Its PAW file is pslibrary's, regenerated with an added f projector that was set by agreement with VASP.", "The ground state's values with spin–orbit coupling are our DFT code's without it, plus the changes that VASP finds in r²SCAN, since our DFT code can't add it with our PAW files that hold 4f electrons in the core."], "caution": "The crystal's structure or ground state is in some doubt; see the notes after the results.", "values": {"sites": {"Sb": {"isomer_shift_mm_per_s": 0.48, "quadrupole_coupling_mm_per_s": 9.77, "Vzz_1e21_V_per_m2": -22.3, "asymmetry": 0, "Vzz_axis": "along ⟨111⟩"}}}, "structure": {"cell": {"a": 9.904}, "sites": [["Tb", "12a", 0.375, 0, 0.25], ["Au", "12b", 0.875, 0, 0.25], ["Sb", "16c", 0.0871, 0.0871, 0.0871]], "relaxed_in": "r²SCAN", "starting_structure": "a calculated one from the Open Quantum Materials Database"}, "ground_state": {"method": "r²SCAN", "program": "our DFT code", "energy_above_hull_meV_per_atom": 0, "magnetic_order_without_4f_moments": "none"}, "notes_on_the_results": {"notes": ["By Löwdin's projections, Sb's valence shell holds 1.65 s and 3.79 p electrons, of which the p orbital along the axis of Vzz holds 1.39 electrons, and the two across it 1.20 each on average. These counts move charge from anions to cations, so they compare only between sites with like neighbours, and to about 0.03 electron. In our tests an imbalance of under 0.2 electron followed the gradient poorly. In a few test crystals an s electron was worth about −19 mm/s of shift, and a p electron +1.", "The remaining notes are on the crystal's structure and ground state.", "Without spin–orbit coupling, a narrow gap in r²SCAN of a compound of Sb, Te, Hg or Tl can be too wide as well as too narrow."]}, "run_times": {"this_property": ["Our DFT code, r²SCAN single point with electric field gradients (20 atoms, 5×5×5 k-mesh): 32 s on 4 vCPUs (AMD EPYC).", "Our DFT code, r²SCAN single point (20 atoms, 5×5×5 k-mesh): 48 s on 4 vCPUs (AMD EPYC).", "Together these used 5.3 vCPU-minutes."]}}